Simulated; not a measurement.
{"reaction": "Ir(iPr-amd)(C2H4)2 → Ir(iPr-amd)(C2H4) + C2H4", "what": "Loss of C2H4 from (N,N'-diisopropylacetamidinato)bis(ethylene)iridium as a neutral molecule, in the gas", "ligands": {"iPr-amd": "N,N'-diisopropylacetamidinato", "C2H4": "ethylene"}, "about": "Each species is calculated as one uncharged molecule in vacuum, in its lowest form found, whatever its form in a real solid, liquid or vapour. Molecules are chosen to fill series, and some have never been made.", "series": ["Loss of C2H4 from Ir(C2H4)2Z as a neutral molecule, in the gas"], "method": {"program": "The DFT code, in Gaussian basis sets, with all electrons and scalar relativity (X2C).", "structures": "Shapes, conformers and spins were searched with the learned potential OrbMol-v2. The lowest few of each spin were then relaxed in PBE0-D3(BJ), which also gave the harmonic vibrations. That used x2c-TZVPPall on C and H, and the energies' basis on other atoms.", "energies": "Single points on those structures, each with a search for lower electronic states, in x2c-TZVPPall (quadruple zeta from K on) with added diffuse functions, and with no counterpoise correction. Open shells are unrestricted, and so is a singlet where that lowers it. Each species has the spin that is lowest in ωB97M-V, which is the main method. ωB97M(2) is a double hybrid. Its second-order term can fail badly for a partly filled d shell, above all in the first row.", "CCSD(T)": "On restricted Hartree–Fock orbitals, in x2c-TZVPPall, plus MP2's change on going to x2c-QZVPPall with added diffuse functions. Hf to Hg instead have cc-pwCVTZ-PP and cc-pwCVQZ-PP, with core potentials. The valence is correlated, with any shells just under it, and the rest is frozen. It isn't extrapolated to a complete basis.", "thermal_terms": "An ideal gas at 1 bar, of rigid rotors with PBE0-D3(BJ)'s unscaled harmonic vibrations. The entropy of modes under about 100 cm⁻¹ is damped by Grimme's formula. Only one conformer counts, so entropies and free energies of floppy molecules are rough. All the methods share these terms, and the spin–orbit shift.", "charges_and_bond_orders": "Intrinsic charges and spin populations come from the DFT code's own form of intrinsic atomic orbitals, and bond orders are Wiberg–Mayer indices in similar orbitals.", "spin_orbit_coupling": "Its shift is that of self-consistent two-component PBE0, in a triple-zeta basis with spin–orbit core potentials on heavy atoms. A light degenerate radical has its first-order lowering instead, and a free F, Cl or Br atom has its hydride's shift plus that lowering (an atom's from the DFT code's built-in PBE atom)."}, "check_against_measurements": "This reaction counts as unchecked, as the check had too few cases like it. On 25 measured binding enthalpies of neutral ligands (mostly CO on transition metals, and amines and ethers on group 13), ωB97M-V is off by a mean of 13 kJ/mol (12%), and misses the marks that were set beforehand.", "check_of_the_search": "Of 139 random reactions that were searched again, with 2.5 times the effort and other random starts, 0 of 263 species and 2 of 32 saddles came out over 4 kJ/mol lower. The largest fall in a barrier was 41 kJ/mol (13%). The reaction enthalpies moved by a mean of 0.1 kJ/mol (0.04%). That leaves out 1 whose repeat hadn't ended.", "products_less_reactants": {"enthalpy_at_298_K_kJ_per_mol": {"ωB97M-V": 192.3, "PBE0-D3(BJ)": 204.8, "r²SCAN-D4": 208.6, "ωB97M(2)": 213.1, "CCSD(T)": 205.7}, "agreement": "The 5 values agree on its sign. They span 21 kJ/mol, or 11% of ωB97M-V's.", "its_parts_kJ_per_mol": {"ωB97M-V electronic energy": 207.4, "spin–orbit shift": -5.2, "PBE0-D3(BJ) zero-point energy": -15.4, "heating to 298 K": 5.6}, "PBE0-D3(BJ)_entropy_at_298_K_J_per_mol_K": 198, "ωB97M-V_Gibbs_energy_at_1_bar_kJ_per_mol": {"298 K": 133, "500 K": 95, "700 K": 57}, "D3(BJ)_dispersion's_part_of_PBE0's_value_kJ_per_mol": 21.4}, "the_broken_bond_in_PBE0-D3(BJ)": {"ligand": "C2H4", "binds": "by 2 of its 2 possible donor atoms", "distances_Å": {"Ir–C": [2.09, 2.109]}, "sum_of_those_bonds'_orders": 1.22, "ligand's_intrinsic_charge_e": -0.2, "ligand's_Bader_charge_e": -0.16, "electronic_energy_to_part_the_unrelaxed_fragments_kJ_per_mol": 297, "their_relaxation_afterwards_kJ_per_mol": {"the rest": -25, "the ligand": -51}}, "ceilings_on_the_rate": {"method": "A rough ceiling, as no path was searched: the equilibrium constant, times the rate at which the two products would rejoin if every collision of hard spheres 5 Å across did so, and at most kT/h. A barrier to rejoining, a change of spin or the need to line up makes the real rate lower, perhaps by powers of ten. It's the forward rate alone, in the high-pressure limit, so a small molecule at a reactor's pressure can be far slower, and a surface far faster. The rates aren't checked against measurements, and an error of 10 kJ/mol changes one 8-fold at 300 °C. The methods share their entropies, whose error can be tenfold too, and isn't in the spread.", "200 °C": {"log10_of_the_rate_per_s": {"ωB97M-V": -1.1, "PBE0-D3(BJ)": -2.5, "r²SCAN-D4": -2.9, "ωB97M(2)": -3.4, "CCSD(T)": -2.6}, "spread_across_methods_in_powers_of_ten": 2.3, "in_ωB97M-V": {"set_by": "the products' parting", "ΔH_kJ_per_mol": 191, "log10_of_the_prefactor_of_exp(−ΔH/RT)_per_s": 20.0}}, "300 °C": {"log10_of_the_rate_per_s": {"ωB97M-V": 2.5, "PBE0-D3(BJ)": 1.3, "r²SCAN-D4": 1.0, "ωB97M(2)": 0.6, "CCSD(T)": 1.3}, "spread_across_methods_in_powers_of_ten": 1.9, "in_ωB97M-V": {"set_by": "the products' parting", "ΔH_kJ_per_mol": 190, "log10_of_the_prefactor_of_exp(−ΔH/RT)_per_s": 19.8}}, "400 °C": {"log10_of_the_rate_per_s": {"ωB97M-V": 5.0, "PBE0-D3(BJ)": 4.0, "r²SCAN-D4": 3.7, "ωB97M(2)": 3.4, "CCSD(T)": 3.9}, "spread_across_methods_in_powers_of_ten": 1.6, "in_ωB97M-V": {"set_by": "the products' parting", "ΔH_kJ_per_mol": 189, "log10_of_the_prefactor_of_exp(−ΔH/RT)_per_s": 19.6}}}, "species": [{"species": "Ir(iPr-amd)(C2H4)2", "name": "(N,N'-diisopropylacetamidinato)bis(ethylene)iridium", "formula": "C12H25IrN2", "spin": "singlet", "spins_tried": ["singlet", "triplet"], "starts_relaxed": {"by the learned potential": 58, "by DFT, until clearly higher": 2}, "in_PBE0-D3(BJ)": {"bonds_to_the_centre": [{"ligand": "iPr-amd", "count": 1, "binds": "by 2 of its 2 possible donor atoms", "distances_Å": {"Ir–N": [2.077, 2.09]}, "sum_of_those_bonds'_orders": 0.87, "ligand's_intrinsic_charge_e": -0.32}, {"ligand": "C2H4", "count": 2, "binds": "by 2 of its 2 possible donor atoms", "distances_Å": {"Ir–C": [2.09, 2.109]}, "sum_of_those_bonds'_orders": 1.22, "ligand's_intrinsic_charge_e": -0.2}], "angles_degrees": {"C2H4–Ir–C2H4": [92], "C2H4–Ir–N": [102, 103, 165], "N–Ir–N": [63]}, "centre's_charge_e": {"intrinsic": 0.71, "Bader": 0.74}, "dipole_moment_D": 3.13, "highest_filled_level_eV": -5.47, "orbital_gap_eV": 4.5, "zero_point_energy_kJ_per_mol": 931.9, "entropy_at_298_K_J_per_mol_K": 585, "strongest_harmonic_infrared_bands_[cm⁻¹,km/mol]": [[1459, 84], [1538, 185], [1570, 208], [3119, 96], [3132, 140]], "atoms_Å": "Ir 0.000 0.000 0.000; C -3.173 0.654 2.456; C -2.336 1.675 1.696; C -3.035 2.129 0.426; N -1.021 1.161 1.387; C 0.013 1.207 2.213; C -0.013 1.744 3.607; N 1.097 0.699 1.635; C 2.263 0.321 2.406; C 3.518 0.382 1.554; C 2.096 -1.062 3.026; H -3.297 -0.253 1.861; H -4.164 1.052 2.684; H -2.693 0.371 3.394; H -2.224 2.563 2.331; H -3.982 2.615 0.667; H -2.411 2.834 -0.124; H -3.249 1.282 -0.226; H 0.796 2.460 3.752; H -0.957 2.230 3.834; H 0.134 0.934 4.324; H 2.387 1.046 3.221; H 4.404 0.223 2.172; H 3.504 -0.394 0.787; H 3.607 1.352 1.062; H 1.951 -1.807 2.242; H 2.976 -1.340 3.609; H 1.224 -1.101 3.682; C -1.644 -1.014 -0.799; C -1.215 -0.044 -1.723; H -1.455 -2.065 -0.986; H -2.520 -0.831 -0.184; H -1.754 0.890 -1.845; H -0.691 -0.366 -2.618; C 1.588 -0.286 -1.334; C 1.200 -1.531 -0.801; H 1.347 -0.034 -2.361; H 2.466 0.224 -0.954; H 1.798 -2.011 -0.032; H 0.656 -2.232 -1.428"}}, {"species": "Ir(iPr-amd)(C2H4)", "name": "(N,N'-diisopropylacetamidinato)(ethylene)iridium", "formula": "C10H21IrN2", "spin": "singlet", "spins_tried": ["singlet", "triplet"], "starts_relaxed": {"by the learned potential": 54, "by DFT, until clearly higher": 3}, "in_PBE0-D3(BJ)": {"bonds_to_the_centre": [{"ligand": "iPr-amd", "count": 1, "binds": "by 2 of its 2 possible donor atoms", "distances_Å": {"Ir–N": [1.982, 2.073]}, "sum_of_those_bonds'_orders": 1.21, "ligand's_intrinsic_charge_e": -0.14}, {"ligand": "C2H4", "count": 1, "binds": "by 2 of its 2 possible donor atoms", "distances_Å": {"Ir–C": [2.061, 2.079]}, "sum_of_those_bonds'_orders": 1.31, "ligand's_intrinsic_charge_e": -0.3}], "angles_degrees": {"C2H4–Ir–N": [112, 175], "N–Ir–N": [64]}, "centre's_charge_e": {"intrinsic": 0.44, "Bader": 0.56}, "dipole_moment_D": 3.15, "highest_filled_level_eV": -4.86, "orbital_gap_eV": 3.63, "zero_point_energy_kJ_per_mol": 782.3, "entropy_at_298_K_J_per_mol_K": 563, "strongest_harmonic_infrared_bands_[cm⁻¹,km/mol]": [[1366, 80], [1453, 103], [1559, 306], [1590, 135], [3124, 105]], "atoms_Å": "Ir 0.000 0.000 0.000; C 2.545 0.717 2.464; C 2.987 -0.296 1.423; C 4.085 0.271 0.533; N 1.850 -0.691 0.629; C 1.589 -1.911 0.205; C 2.389 -3.141 0.462; N 0.460 -1.864 -0.495; C -0.381 -2.996 -0.802; C -1.184 -2.729 -2.062; C -1.275 -3.378 0.371; H 2.145 1.607 1.973; H 3.385 1.019 3.092; H 1.761 0.303 3.100; H 3.385 -1.171 1.953; H 3.704 1.133 -0.019; H 4.946 0.588 1.125; H 4.420 -0.470 -0.196; H 2.024 -3.654 1.355; H 2.314 -3.831 -0.376; H 3.438 -2.894 0.618; H 0.291 -3.838 -1.009; H -1.891 -1.914 -1.904; H -1.750 -3.618 -2.348; H -0.525 -2.453 -2.886; H -0.680 -3.650 1.245; H -1.907 -2.534 0.650; H -1.913 -4.226 0.113; C -2.054 0.269 -0.169; C -1.380 0.826 -1.288; H -2.432 0.936 0.606; H -2.646 -0.636 -0.267; H -1.246 1.909 -1.336; H -1.420 0.363 -2.269"}}, {"species": "C2H4", "name": "ethylene", "formula": "C2H4", "smiles": "C=C", "spin": "singlet"}], "run_times": ["search over shapes, conformers and spins, with the learned potential OrbMol-v2, 3 runs (6 to 40 atoms): 14 to 1,069 s each on 4 vCPUs (AMD EPYC).", "PBE0-D3(BJ) relaxations and vibrations, in the DFT code, 2 runs (34 to 40 atoms): 666 to 761 s each on 16 vCPUs (AMD EPYC).", "single points in four functionals, with PBE0's charges and bond orders, in the DFT code, 2 runs (34 to 40 atoms): 383 to 534 s each on 16 vCPUs (AMD EPYC).", "PBE0-D3(BJ) relaxations and vibrations, in the DFT code (6 atoms): 10 s on 4 vCPUs (AMD EPYC).", "single points in four functionals, with PBE0's charges and bond orders, in the DFT code (6 atoms): 17 s on 4 vCPUs (AMD EPYC).", "PBE0 single points without and with spin–orbit coupling, in the DFT code, 2 runs (34 to 40 atoms): 25 to 32 s each on 16 vCPUs (AMD EPYC).", "CCSD(T) in a triple-zeta basis, and MP2 in a quadruple-zeta one, in the DFT code, 2 runs (34 to 40 atoms): 146 to 197 s each on one H200.", "PBE0 single points without and with spin–orbit coupling, in the DFT code (6 atoms): 3 s on 4 vCPUs (AMD EPYC).", "CCSD(T) in a triple-zeta basis, and MP2 in a quadruple-zeta one, in the DFT code (6 atoms): 5 s on 4 vCPUs (AMD EPYC).", "PBE0-D3(BJ) single points of the two unrelaxed fragments, in the DFT code (34 atoms): 38 s on 16 vCPUs (AMD EPYC)."]}